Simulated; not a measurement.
{"formula": "KAgSO4", "space_group": "P31c", "property": "spin–orbit splittings at the band edges", "method": {"name": "r²SCAN with spin–orbit coupling", "program": "dft", "known_error": "In our tests on 11 semiconductors with no atom heavier than tellurium, r²SCAN's split-off energies were typically 5% under the measured ones (in Carrier and Wei, arXiv:cond-mat/0403409), while its gaps are usually too narrow, and its spin splittings have had only one test against measurement (Sakano et al., arXiv:1205.3005)."}, "notes": ["The bands, and so the gap, were made self-consistent with spin–orbit coupling, with no atom moved.", "Coordinates of k are in the reciprocal axes of the conventional cell.", "The remaining notes are on the crystal's structure and ground state.", "r²SCAN puts Cu's and Ag's filled d levels too high, so such a compound's gap is typically 0.8 to 1.5 eV too narrow, and can close."], "structure": {"cell": {"a": 5.429, "c": 8.871}, "sites": [["K", "2a", 0, 0, 0], ["Ag", "2b", "1/3", "2/3", 0.2355], ["S", "2b", "1/3", "2/3", 0.7977], ["O", "2b", "1/3", "2/3", 0.9639], ["O", "6c", 0.115, 0.3812, 0.7414]], "relaxed_in": "r²SCAN", "starting_structure": "a calculated one, made by putting other elements into a structure from the Materials Project or the Crystallography Open Database and relaxing it with the learned potential PET-OMat"}, "values": {"r²SCAN_gap_without_the_coupling_eV": 3.1, "r²SCAN_gap_with_the_coupling_eV": 3.06, "valence_top_at": "near k = (0.47, 0.05, 0.07)", "conduction_bottom_at": "Γ", "valence_spin_splitting_meV": 3, "valence_spin_splitting_coefficient_α_eV_Å": 0.05, "conduction_spin_splitting_meV": 0, "conduction_spin_splitting_coefficient_α_eV_Å": "under 0.05"}, "ground_state": {"method": "r²SCAN", "program": "dft", "energy_above_hull_meV_per_atom": 29, "magnetic_order": "none"}, "notes_on_the_results": {"notes": ["Without the coupling, neither edge is a threefold level that lies clear of the other bands, so no split-off energy is given.", "Spins at the valence edge: the band's two branches lie 2.9 meV apart. The edge lies 0.076 Å⁻¹ from M, where time reversal makes them meet, and 2.2 meV higher than the band there. Near M they part by 2αk, with a linear coefficient α of 0.05 eV Å along [0 1 0] and next to nothing across it. The spins keep mostly to one axis, along [2 1 0]. Their component along it makes up 90% of their squared length, with each direction of k weighted by its splitting squared. The points that are equivalent to it, or nearly, have other axes, and over them all the share is 45%. Rashba's pattern makes up 45% of the spins' squared length, with the same weights.", "Spins at the conduction edge: the band's two branches lie within 1 meV of each other. Near Γ they have no splitting that is linear in k, or one with a coefficient under 0.05 eV Å. The fit gives about 0.018, which is too small to be resolved here."]}, "run_times": {"this_property": ["r²SCAN+SOC single point with band energies (14 atoms, 48 k-points, with a search for the band edges over many further k-points): 17 s on 16 vCPUs (AMD EPYC)."]}}